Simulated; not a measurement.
{"formula": "La3Zr7Ir4", "space_group": "C2/m", "property": "Bader charges", "method": {"name": "r²SCAN, with Bader's analysis of the density", "program": "our DFT code", "known_error": "In our tests on over 100 crystals, our DFT code's and VASP's mean charges of an element differed by 0.01 e in the median, and by about 0.3 e at most, in perchlorates, where our DFT code's match a calculation with all the electrons."}, "notes": ["Sites are numbered by element in the order of the structure's list, and are given only where an element's atoms differ by 0.05 e or more.", "A Bader charge is not an oxidation state: in a salt it's usually smaller, and in an alloy it also counts how the atoms share the space.", "Our own script averages the atoms' charges, and gives any maximum of the density on a bond between two like atoms of a non-metal or metalloid to those atoms.", "Electrons between the atoms, as in an electride, count as an atom's unless the density has a maximum there.", "The values leave out spin–orbit coupling."], "values": {"mean_charges_e": {"La": 1.2, "Zr": 1.0, "Ir": -2.64}, "charges_of_unlike_sites_e": {"La1": 1.51, "La2": 1.04, "Zr1": 0.34, "Zr2": 1.07, "Zr3": 1.33, "Zr4": 0.91, "Ir1": -2.74, "Ir2": -2.55}, "mean_basin_volumes_Å3": {"La": 23.4, "Zr": 18.2, "Ir": 32.6}}, "structure": {"cell": {"a": 17.165, "b": 4.565, "c": 10.422, "beta": 126.64}, "sites": [["La", "2a", 0, 0, 0], ["La", "4i", 0.3092, 0, 0.3107], ["Zr", "2c", 0, 0, 0.5], ["Zr", "4i", 0.1627, 0, 0.425], ["Zr", "4i", 0.3057, 0, 0.9608], ["Zr", "4i", 0.4958, 0, 0.7078], ["Ir", "4i", 0.1151, 0, 0.8508], ["Ir", "4i", 0.3378, 0, 0.7113]], "relaxed_in": "r²SCAN", "starting_structure": "a calculated one from the Alexandria database"}, "ground_state": {"method": "r²SCAN", "program": "our DFT code", "energy_above_hull_meV_per_atom": 83, "magnetic_order": "none"}, "run_times": {"this_property": ["Our DFT code, r²SCAN single point with Bader charges (14 atoms, 288 k-points): 44 s on 16 vCPUs (Intel Xeon)."]}}